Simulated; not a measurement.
{"formula": "Y12Fe6Ge", "space_group": "Im-3", "property": "plasma frequency and Fermi velocity", "method": {"name": "r²SCAN", "program": "The DFT code and BoltzTraP2 26.3.1", "known_error": "In our tests on 28 metals, its plasma frequencies missed the measured ones by 13% in the median and were mostly too high, most of all in the magnets Fe and FeSn, at 1.7 and 2.6 times the measured."}, "notes": ["BoltzTraP2 interpolated the bands from 518 irreducible k-points. The sums over the Fermi surface are at 300 K, without spin–orbit coupling. The plasma frequency is Drude's, unscreened. All electrons are taken to have one mean free path λ, which isn't calculated. Correlations that make electrons heavier are left out.", "These are the figures of the magnetic order that is given, and can change much with that order.", "The remaining notes are on the crystal's structure and ground state.", "r²SCAN puts the magnetic metals Cr, Fe and Co too low in energy beside many of their compounds, so one that has been made can seem unstable, most of all where that element is among its competing phases.", "r²SCAN can give a metal moments that are too large, or that the real one lacks, and can choose the wrong order."], "values": {"plasma_frequency_eV": 1.71, "rms_fermi_velocity_1e5_m_per_s": 1.74, "resistivity_times_mean_free_path_1e-16_ohm_m2": 32.3, "spin_polarisation_of_current_percent": 27}, "structure": {"cell": {"a": 9.772}, "sites": [["Y", "24g", 0, 0.1933, 0.2949], ["Fe", "12e", 0.1115, 0, 0.5], ["Ge", "2a", 0, 0, 0]], "relaxed_in": "r²SCAN", "starting_structure": "a guess, made by putting other elements into a known structure and scaling its cell"}, "ground_state": {"method": "r²SCAN", "program": "dft", "energy_above_hull_meV_per_atom": 125, "magnetic_order": "ferromagnetic"}, "notes_on_the_results": {"notes": ["The mean plasma frequency is 1.36 eV for the majority spin and 1.03 eV for the minority spin, which add in squares. In these sums the two spins have 0.39 and 0.52 states per eV and atom, with root-mean-square velocities of 2.12 and 1.39 × 10⁵ m/s. With one relaxation time, the current's spin polarisation is 27%, in favour of the majority spin."]}, "run_times": {"this_property": ["r²SCAN single point with band energies, 10 runs (19 atoms, 6×6×6 k-mesh, spin-polarised): from 44 s (bands at 18 k-points) to 3.7 min (bands at 320 k-points) on 16 vCPUs, summing to 19 min.", "BoltzTraP2, band interpolation and Boltzmann transport, 5 runs (19 atoms, 17 bands): from 3 s (18 irreducible k-points) to 11 s (518 irreducible k-points) on 4 vCPUs (Intel Xeon), summing to 28 s.", "Together these used 5.0 vCPU-hours."]}}